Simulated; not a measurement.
{"material": "amorphous As₃₄Ag₂₁Se₂₃S₂₂", "nominal_atomic_percent": {"Ag": 21.0, "As": 34.0, "S": 22.0, "Se": 23.0}, "how_its_cells_were_made": "The learned potential PET-MAD-S 1.6 cooled 6 melts of about 100 atoms (starting temperature 1200 to 1400 K) at 13 to 15 K/ps, under 1 GPa and with its pressure corrected to DFT's, to 45% of their starting temperature, and then to 300 K in a few ps. VASP, in r²SCAN+rVV10 without spin, then relaxed each glass's atoms and volume at 0 K. The melts were cooled under a load, which was chosen to bring six trial glasses near their measured densities. So fast a quench leaves more disorder than a real glass has, and the composition may really crystallise or unmix.", "cell": "Number 6 of 6. One cell's values scatter about the glass's.", "atoms_in_the_cell": {"Ag": 21, "As": 35, "S": 22, "Se": 23}, "structure": {"method": "A learned potential's quench, last relaxed in r²SCAN+rVV10 by our DFT code.", "cubic_cell_side_angstrom": 13.361, "positions_angstrom": {"Ag": [[4.46, 9.35, 11.95], [8.4, 6.84, 6.81], [0.01, 6.51, 8.93], [1.23, 1.88, 5.5], [10.67, 6.33, 4.96], [12.44, 0.02, 4.97], [10.1, 2.21, 11.73], [2.63, 0.35, 7.8], [9.72, 8.98, 5.2], [3.69, 2.31, 2.16], [8.78, 11.62, 5.38], [4.69, 12.85, 0.46], [7.85, 2.09, 9.45], [9.22, 2.9, 1.01], [10.62, 3.11, 8.99], [7.87, 9.95, 3.21], [0.04, 10.63, 3.94], [1.14, 5.34, 2.9], [0.76, 12.34, 12.25], [8.01, 6.87, 3.97], [4.19, 8.75, 5.01]], "As": [[4.95, 7.71, 9.01], [5.72, 3.42, 6.28], [6.2, 5.76, 7.8], [10.67, 12.52, 10.68], [9.88, 8.6, 8.31], [0.13, 1.48, 1.74], [9.42, 10.15, 13.23], [10.96, 2.17, 4.46], [3.25, 5.79, 6.67], [10.1, 6.64, 0.73], [12.35, 8.62, 7.92], [6.12, 2.4, 12.65], [1.75, 8.69, 11.53], [10.67, 12.64, 2.07], [2.93, 9.99, 1.7], [8.99, 3.02, 5.85], [4.49, 5.66, 3.86], [5.44, 12.33, 10.32], [1.83, 2.99, 9.02], [0.16, 11.04, 8.9], [4.88, 11.39, 4.52], [11.52, 8.12, 2.05], [12.85, 5.54, 6.58], [6.63, 9.58, 8.55], [3.91, 7.29, 1.11], [8.24, 5.47, 11.36], [11.91, 12.17, 7.36], [13.17, 6.05, 12.66], [3.23, 13.19, 4.03], [6.52, 12.99, 7.57], [11.96, 0.59, 9.09], [11.8, 4.28, 3.23], [1.71, 3.32, 12.31], [9.53, 5.19, 2.68], [4.83, 11.27, 8.09]], "S": [[1.33, 6.13, 5.4], [9.21, 1.47, 7.43], [6.35, 4.5, 4.22], [0.08, 7.11, 1.39], [12.86, 7.71, 11.17], [12.09, 10.72, 10.6], [11.53, 9.86, 0.51], [0.73, 13.27, 9.63], [9.81, 4.78, 6.95], [10.25, 4.56, 10.99], [1.12, 9.93, 13.27], [3.54, 3.45, 5.88], [5.23, 7.22, 12.74], [1.43, 2.71, 3.09], [2.04, 9.15, 3.55], [5.43, 7.51, 2.95], [0.19, 3.35, 10.57], [8.68, 11.7, 1.46], [7.45, 4.24, 13.22], [3.58, 5.05, 1.81], [1.57, 1.3, 13.31], [11.0, 11.46, 3.96]], "Se": [[9.74, 11.21, 7.85], [6.6, 13.07, 5.12], [5.52, 10.94, 2.3], [7.76, 0.9, 11.77], [3.26, 8.33, 7.44], [3.42, 2.47, 10.87], [11.6, 0.23, 12.56], [2.41, 5.38, 8.91], [3.6, 11.74, 11.75], [1.58, 12.55, 5.7], [4.97, 1.37, 8.19], [2.2, 6.38, 12.37], [7.15, 8.86, 5.5], [9.31, 8.16, 10.46], [11.99, 3.32, 1.0], [8.3, 8.23, 0.97], [12.98, 3.21, 7.02], [6.54, 4.44, 9.81], [6.86, 10.4, 10.84], [9.31, 1.17, 2.99], [2.15, 12.34, 2.05], [12.22, 8.56, 5.58], [5.97, 1.48, 1.5]]}}, "density": {"method": "The volume that VASP's r²SCAN+rVV10 gave after the learned potential's quench.", "known_error": "It was about 4% under the measured density in 32 chalcogenide glasses and films.", "g_per_cm3": 5.16}, "thermal_conductivity": {"method": "Calculated by the harmonic theory of Allen and Feldman, in r²SCAN+rVV10 without spin, by our plane-wave PAW DFT code. That relaxed the cell's atoms again at its volume, to 0.003 eV/Å, and found its force constants by perturbation theory, at 420 eV and Γ. They were interpolated to 4×4×4 wavevectors, with the long-ranged forces of the Born charges. A mode's diffusivity sums its couplings to the others by the heat flux, and we gave that sum's delta function a Gaussian's standard deviation of 0.42 meV, which is four spacings of the lower half of the modes. The modes have Bose–Einstein statistics, and the structure is frozen at every temperature. Anharmonicity, the long free paths of sound waves, any electrons' heat and a film's interfaces are left out.", "known_error": "It usually reads low, and it failed its check on changes. For about 35 chalcogenide glasses and films at room temperature, it gave a median of about 0.75 of the measured value, and 0.6 to 1.15 for eight in ten. Most bulk selenides read about 0.7, as did Ge₂Sb₂Te₅, the best-measured film, while one laboratory's films and two Te-rich glasses mostly read high. It followed the changes among bulk Ge–Ga–Se glasses, but among like tellurides it did worse than assuming none. Other temperatures are unchecked, and many such glasses soften or crystallise below 600 K.", "at_300_k_w_per_m_k": 0.193, "along_x_y_and_z_at_300_k_w_per_m_k": [0.172, 0.209, 0.198], "by_temperature_w_per_m_k": {"100 K": 0.171, "150 K": 0.183, "200 K": 0.189, "250 K": 0.191, "300 K": 0.193, "400 K": 0.195, "500 K": 0.195, "600 K": 0.196}}, "dielectric_response": {"method": "Perturbation theory in r²SCAN+rVV10 by our DFT code, on one shifted k-point, with the ions' part from the harmonic modes at Γ. One soft mode can dominate that part in a cell.", "known_error": "These weren't checked against measurements, and defect levels in a quenched cell's gap can inflate them. In 99 chalcogenide cells the electronic constant was a median 6% above that of a method in VASP, and the static one 9%. In this cell, the program warned that the k-points may be too few for this response.", "electronic_dielectric_constant": 12.9, "static_dielectric_constant": 22.4, "mean_born_charges_e": {"Ag": 1.02, "As": 1.67, "S": -1.92, "Se": -1.65}}, "run_times": ["r²SCAN+rVV10 relaxation, perturbation theory with a field and Allen–Feldman sums in our DFT code (101 atoms): 2,891 s on 16 vCPUs (AMD EPYC)."]}